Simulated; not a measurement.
{"formula": "Cs4CuGe2O7", "space_group": "P-1", "property": "magnetic ground state among collinear orders", "method": {"name": "r²SCAN", "program": "dft", "known_error": "On insulators without a U in our tests, it told rightly whether a magnet has a net moment or is an antiferromagnet in 124 of 135, missed measured ordered moments by 0.4 μB on average, and gave an order to 9 of 22 that really have none. Its competing phases and elements may have used any of our builds. Put on one zero, their energies agreed within 0.13 meV per atom in nine of ten, but about one magnetic run in fifty ended in another state."}, "notes": ["The moments are spins alone, and a site's is that within a sphere whose radius is about 0.4 of its atom's shortest bond.", "A label such as O2 counts that element's sites, in the structure's order."], "caution": "Some of these results are doubtful; see the notes after them.", "values": {"magnetic_order": "antiferromagnetic", "kind_of_order_is_decided_in_this_method": false, "net_moment_μB_per_formula_unit": 0.0, "site_moments_μB": {"Cu": [0.62, -0.62], "O2": [0.09, -0.09], "O4": [0.08, -0.08]}, "list_of_orders": [{"order": "the ground state's order (spins opposed in none of the Cu–Cu pairs at 6.60 Å, none at 7.64 Å and all at 7.69 Å)", "energy_meV_per_magnetic_atom": -0.5}, {"order": "spins opposed in none of the Cu–Cu pairs at 6.60 Å, all at 7.64 Å and none at 7.69 Å", "energy_meV_per_magnetic_atom": -0.5}, {"order": "spins opposed in all of the Cu–Cu pairs at 6.60 Å, none at 7.64 Å and all at 7.69 Å", "energy_meV_per_magnetic_atom": -0.4}, {"order": "spins opposed in all of the Cu–Cu pairs at 6.60 Å, all at 7.64 Å and none at 7.69 Å", "energy_meV_per_magnetic_atom": -0.4}, {"order": "parallel spins", "energy_meV_per_magnetic_atom": 0}]}, "structure": {"cell": {"a": 6.595, "b": 7.638, "c": 7.685, "alpha": 115.57, "beta": 108.64, "gamma": 99.79}, "sites": [["Cs", "2i", 0.1797, 0.7725, 0.4072], ["Cs", "2i", 0.4517, 0.7292, 0.9599], ["Cu", "1a", 0, 0, 0], ["Ge", "2i", 0.2756, 0.2707, 0.4161], ["O", "1h", 0.5, 0.5, 0.5], ["O", "2i", 0.0086, 0.2499, 0.2418], ["O", "2i", 0.2961, 0.2621, 0.6406], ["O", "2i", 0.2995, 0.0545, 0.2166]], "relaxed_in": "r²SCAN", "starting_structure": "a calculated one from the Open Quantum Materials Database"}, "ground_state": {"method": "r²SCAN", "program": "dft", "energy_above_hull_meV_per_atom": 11}, "notes_on_the_results": {"notes": ["By their coarse meshes of k-points, the list's energies can be several meV off.", "The lowest orders that were compared lie within 1 meV per magnetic atom of each other, so in this method the crystal would order only below about 10 K, if at all, unless other pairs of spins couple more strongly.", "The magnetic order is undecided, since the lowest states are too close to rank with confidence. One of them has a net moment of 1.0 μB per formula unit, and the values are for another. Spins are parallel out to 7.64 Å, and opposed in all of the Cu–Cu pairs at 7.69 Å and in all at 7.79 Å. The spins form alternating (001) layers, 6.2 Å apart. With its spins parallel, the net moment is 1.00 μB per formula unit, which counts the spin outside the spheres too.", "This is the lowest state found from nine collinear starts. The list's distances and energies, per Cu, are from rougher runs with fewer k-points, on the structure relaxed from parallel spins. With the full k-points, and relaxed only where that promised a gain, this state lies 0.5 meV per Cu below parallel spins. Relaxing this order promised next to no gain, so its structure is the one to which the parallel start relaxed. The gap depends on the order: in r²SCAN and on the same k-points, another state, with a net moment of 1.0 μB per formula unit, has a gap that is 0.11 eV narrower. The list leaves out further states, from −0.1 up.", "Without a U, the gap in r²SCAN of a compound with moments on an open d shell can be several times too narrow."]}}